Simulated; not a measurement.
{"formula": "In2UCl6", "space_group": "P2_1/c", "property": "magnetic ground state among collinear orders", "method": {"name": "r²SCAN+U (U = 1 eV on uranium)", "program": "dft", "known_error": "On oxides and halides of Ce and uranium we have tested it on only two measured magnets, which are too few to give its error."}, "notes": ["The moments are spins alone, and a site's is that within a sphere whose radius is about 0.4 of its atom's shortest bond.", "The values with spin–orbit coupling rest on a further run, with no atom moved and the spins started along c. All the others leave it out. A small change in an actinide's spin doesn't show that the coupling matters little.", "The moments on uranium are the spins alone, without the orbital moment, which opposes the spin and is usually as large or larger. The real moments on uranium, and their order, may be quite different, or they may vanish.", "In our tests on UO₂, CeO₂ and CeF₃, the gap in r²SCAN+U was about 1 to 3 eV too narrow (against the measured gaps in Chen and Kaltsoyannis, J. Phys. Chem. C 126, 11426, 2022; Lukens et al., Chemical Science, 2023; and Itoh et al., Journal of Luminescence, 2009).", "With spin–orbit coupling a gap in r²SCAN+U is usually too narrow, so it needn't be nearer the real one than the gap without."], "caution": "Some of these results are doubtful; see the notes after them.", "values": {"magnetic_order": "ferromagnetic", "kind_of_order_is_decided_in_this_method": false, "net_moment_μB_per_formula_unit": 2.0, "magnetisation_T": 0.077, "site_moments_μB": {"U": 1.89}, "with_spin_orbit": {"sizes_of_spin_moments_μB": {"U": 1.78}, "net_spin_moment_μB_per_formula_unit": 1.9}, "without_it_on_the_same_k_points": {"sizes_of_spin_moments_μB": {"U": 1.89}, "net_spin_moment_μB_per_formula_unit": 2.0}, "list_of_orders": [{"order": "spins opposed in all of the U–U pairs at 7.23 Å and all at 7.28 Å", "energy_meV_per_magnetic_atom": -0.1}, {"order": "spins opposed in all of the U–U pairs at 7.23 Å and none at 7.28 Å", "energy_meV_per_magnetic_atom": -0.1}, {"order": "spins opposed in none of the U–U pairs at 7.23 Å and half at 7.28 Å", "energy_meV_per_magnetic_atom": -0.1}, {"order": "spins opposed in all of the U–U pairs at 7.23 Å and half at 7.28 Å", "energy_meV_per_magnetic_atom": 0.0}, {"order": "parallel spins", "energy_meV_per_magnetic_atom": 0}]}, "structure": {"cell": {"a": 7.235, "b": 8.608, "c": 11.749, "beta": 123.88}, "sites": [["In", "4e", 0.2808, 0.0917, 0.7547], ["U", "2a", 0, 0, 0], ["Cl", "4e", 0.132, 0.0502, 0.2554], ["Cl", "4e", 0.2345, 0.7435, 0.0714], ["Cl", "4e", 0.3522, 0.1487, 0.036]], "relaxed_in": "r²SCAN+U (U = 1 eV on uranium)", "starting_structure": "a calculated one from the Alexandria database"}, "ground_state": {"method": "r²SCAN+U", "program": "dft", "energy_above_hull_meV_per_atom": 51}, "notes_on_the_results": {"notes": ["By their coarse meshes of k-points, the list's energies can be several meV off.", "The crystal's relaxation moved far from the starting structure.", "The magnetic order is undecided, since the lowest states are too close to rank with confidence. One of them has opposed spins and no net moment, and the values are for another. The spins lie 7.2 Å or more apart and hardly couple, so they would be paramagnetic at all but the lowest temperatures.", "This is the lowest state found from 12 collinear starts. The list's distances and energies, per U, are from rougher runs with fewer k-points, on the structure relaxed from parallel spins. The differences below zero are too small for those runs to tell, and the lowest had no final run. In the rougher runs, an opposed order at −0.1 meV per U has a gap in r²SCAN+U that is 0.05 eV wider than parallel spins'. The list leaves out further states, from 0.0 up.", "The electrons with a U may settle in several states, and this is the lowest that a search found in this cell."]}}